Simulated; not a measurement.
{"formula": "LaRhZn3", "space_group": "P2_1/m", "property": "electric field gradients and quadrupole couplings", "method": {"name": "r²SCAN", "program": "dft", "known_error": "In our tests on 74 crystals, 83 quadrupole couplings of various elements lay typically 10% from the measured ones, and within 25% four times in five, though small ones can be far off."}, "notes": ["The gradients are for atoms at rest. Vzz is the tensor's principal value of largest size. A coupling is the size of eQVzz/h, for the isotope's tabulated quadrupole moment Q (Stone, IAEA, INDC(NDS)-0833, 2021). A site's number counts its element's sites in the structure's order."], "caution": "Some of these results are doubtful; see the notes after them.", "structure": {"cell": {"a": 5.463, "b": 5.426, "c": 6.154, "beta": 92.59}, "sites": [["La", "2e", 0.1488, 0.25, 0.1911], ["Rh", "2e", 0.8939, 0.25, 0.6374], ["Zn", "2e", 0.6172, 0.25, 0.955], ["Zn", "4f", 0.3311, 0.0147, 0.6659]], "relaxed_in": "r²SCAN", "starting_structure": "a calculated one from the Alexandria database"}, "values": {"sites": {"La": {"Vzz_1e21_V_per_m2": 4.01, "asymmetry": 0.41, "Vzz_axis": "towards a neighbouring Zn", "isotope": "139La", "quadrupole_coupling_size_MHz": 20.0, "highest_NQR_line_MHz": 4.21}, "Rh": {"Vzz_1e21_V_per_m2": 6.52, "asymmetry": 0.32}, "Zn1": {"Vzz_1e21_V_per_m2": -4.3, "asymmetry": 0.56, "isotope": "67Zn", "quadrupole_coupling_size_MHz": 12.7, "highest_NQR_line_MHz": 3.61}, "Zn2": {"Vzz_1e21_V_per_m2": 3.96, "asymmetry": 0.38, "isotope": "67Zn", "quadrupole_coupling_size_MHz": 11.7, "highest_NQR_line_MHz": 3.41}}}, "ground_state": {"method": "r²SCAN", "program": "dft", "energy_above_hull_meV_per_atom": 91, "magnetic_order": "none"}, "notes_on_the_results": {"notes": ["At Rh, Zn1 and Zn2, a coarser mesh of k-points may change the gradient by up to a quarter, or by 0.04 × 10²¹ V/m² where it is small."]}, "run_times": {"this_property": ["r²SCAN single point with electric field gradients, 2 runs (10 atoms): 31 s (1,008 k-points) and 48 s (2,100 k-points) on 16 vCPUs (Intel Xeon)."]}}